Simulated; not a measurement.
{"formula": "HfMo2O8", "space_group": "C2/c", "property": "point defect", "of": {"defect": "Fe on Hf's site"}, "method": {"name": "HSE06 supercell at one k-point, with the atoms held where r²SCAN left them after a search in PBEsol, and corrected for its size", "program": "VASP 6.6.1, with our DFT code for the band gap and the permittivities, and pydefect 0.10.1 for the correction", "known_error": "Twelve levels of V to Ni in five semiconductors, none an oxide or halide, lay 0.2 eV too near the valence band on average and up to 0.75."}, "notes": ["Charges from +2 to −4 were calculated, in a supercell of 88 atoms whose images lie 10.8 Å apart. There, at one mean-value k-point, away from Γ, VASP relaxed 33 defect structures with PBEsol, and then, with r²SCAN, the best at each charge that the defect held. A relaxation stops, often at its first step in the second functional, once it is predicted to gain under 4 meV more in the first or 8 meV in the second, and that gain is counted. One that runs out of steps may have up to 50 meV left. The size correction (after Kumagai and Oba) uses a static permittivity of 10.8 to 15.3 by axis.", "Where Fe has a partly filled d or f shell, its levels are less sure, since its structures and spins are r²SCAN's, and a hybrid too can misplace such a shell.", "Only the nearest neighbours are listed, so longer bonds may be left out.", "The remaining notes are on the crystal's structure and ground state.", "In a wide-gap oxide of Ti, V, Nb, Ta, Mo or W, the gap in r²SCAN is typically 0 to 15% below the measured edge of absorption, by our tests."], "caution": "Some of these results are doubtful; see the notes after them.", "values": {"host_band_gap_eV": 4.38, "stable_charges": [2, -1, -2], "further_charges_may_be_stable": true, "transition_levels": [{"charges": "+2/-1", "above_valence_band_eV": 0.46, "below_conduction_band_eV": 3.92}, {"charges": "-1/-2", "above_valence_band_eV": 3.51, "below_conduction_band_eV": 0.86}]}, "structure": {"cell": {"a": 11.453, "b": 7.882, "c": 7.444, "beta": 122.28}, "sites": [["Hf", "4e", 0, 0.0192, 0.25], ["Mo", "8f", 0.2179, 0.278, 0.7577], ["O", "8f", 0.0931, 0.1127, 0.58], ["O", "8f", 0.1333, 0.4629, 0.6639], ["O", "8f", 0.1451, 0.2034, 0.2873], ["O", "8f", 0.1534, 0.1644, 0.9381]], "relaxed_in": "r²SCAN", "starting_structure": "a calculated one from the Materials Project"}, "ground_state": {"method": "r²SCAN", "program": "our DFT code", "energy_above_hull_meV_per_atom": 0, "magnetic_order": "none"}, "notes_on_the_results": {"notes": ["VASP then ran HSE06 on five of the defect's structures and on the perfect cell, with the atoms held. Those are the states that were stable in r²SCAN or might become so, and the hybrid hasn't tested any other charge. The valence-band top is the perfect cell's highest level, moved by r²SCAN's step from its k-point to the true top, and the gap of 4.4 eV is HSE06's by our DFT code. These values leave out spin–orbit coupling, which hardly changes the ground state's gap.", "As the Fermi level rises through the gap, the defect's charge goes from +2 to −1, then −2. (+2/−1) lies 0.46 eV above the valence-band top and 3.92 eV below the conduction-band bottom. It takes more than one electron at once (negative U), and there the charge +1 lies 0.24 eV higher and 0 lies 0.00 eV higher. (−1/−2) lies 3.51 eV above the valence-band top and 0.86 eV below the conduction-band bottom.", "Counting from the valence-band top, the study from r²SCAN's energies, in the same gap, has (+2/+1) at 0.83 eV; (+1/0) at 0.90 eV; (0/−1) at 1.15 eV; (−1/−2) at 3.70 eV.", "At a charge of −2, with four unpaired electrons and 94% of the atoms' spin on one Fe, it has 6 O at 2.04 to 2.30 Å, where Hf had 8 O at 2.11 to 2.29 Å (of which 2 O are now 2.55 to 2.73 Å away). At a charge of −1, with five unpaired electrons and 87% of the atoms' spin on one Fe, it has 7 O at 2.01 to 2.31 Å, where Hf had 8 O at 2.11 to 2.29 Å (of which 1 O is now 2.59 Å away). At a charge of +2, with four unpaired electrons and 65% of the atoms' spin on one Fe, it has 6 O at 1.83 to 2.17 Å, where Hf had 8 O at 2.11 to 2.29 Å (of which 2 O are now 2.84 to 3.01 Å away), and lies 0.5 Å off the site.", "At a charge of −2, HSE06 leaves a force of 1.0 eV/Å, net of any in the perfect cell, on an atom, so that state might gain up to some tenths of an eV by relaxing.", "In the study in r²SCAN, the last electron at a charge of −2 is bound hardly more deeply, if at all, than one that traps itself in the perfect crystal, which gains 0.57 eV with its self-interaction avoided. So it may belong or pass to the host, and that charge may not be stable. In such a compound of Mo, HSE06's gap may be too wide as well as too narrow, and the levels' depths err with it.", "Another form of this crystal is 3 meV per atom lower, so this one may be unstable to a distortion that this supercell can't hold."]}, "run_times": {"this_property": ["Our DFT code, r²SCAN single point (22 atoms, 36 k-points): 14 s on 4 vCPUs (AMD EPYC).", "Our DFT code, HSE06 single point with band energies (22 atoms, 3×3×3 k-mesh, bands at 3 k-points): 88 s on 16 vCPUs (AMD EPYC).", "Our DFT code, r²SCAN single point with band energies (22 atoms, 75 k-points, bands at 4 k-points): 17 s on 4 vCPUs (AMD EPYC).", "Our DFT code, r²SCAN DFPT Γ-point phonons, permittivity and Born charges with their ground state (22 atoms, 36 k-points, further k-points of its own for the field's response): 57 s on 16 vCPUs (AMD EPYC).", "pydefect, finite-size charge corrections, 37 runs: 2 to 4 s each on 4 vCPUs, summing to 97 s.", "Its runs, timed or not, include those on the perfect crystal, and the semilocal search for the defect's structures."]}}